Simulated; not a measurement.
{"series": "decomposition of an adsorbed fragment, as the site changes (reaction: SiH₂* → SiH* + H*; crystal: Si; face: (001)-2×1; cover of the other sites: none; strain: strained by +1.5% in its plane)", "what_changes": "the site", "about": "These values are gathered from the members' own records, and the series may have further members that aren't given here. A pair of members is compared in the methods that have both. The methods disagree on it if two put it in opposite orders, each by more than any stated margin, and it's otherwise too close to tell if one is within that margin. Signs are counted likewise. A percentage is null where the mean size is within the margin. Agreement between methods doesn't show that they're right.", "quantities": [{"quantity": "the barrier from the lowest earlier minimum on the surface to the saddle, in eV", "methods_and_checks": ["Plane-wave PAW DFT on slabs in the DFT code, with no zero-point terms. A learned potential proposed the structures, r²SCAN+rVV10 converged them, and any other method is a single point on those. This sort of step missed our check against measurements. Against a barrier that we estimated from the measured lifetime of SiH₃ on Si(001) and an assumed prefactor, with zero-point terms added and the lowest of our mechanisms, r²SCAN+rVV10 was 0.34 eV too low (36% of its size). On the same structures the error was 0.34 eV (37%) in HSE06-D3(BJ), 0.53 eV (56%) in rev-vdW-DF2, 0.40 eV (43%) in RPBE. RPBE has no dispersion term, so can put a state that dispersion binds, as it does a large adsorbed molecule, far too high. The methods' agreement is therefore also counted without it."], "members": [{"member": "bridging neighbouring atoms of two dimers in one row (Si and Si)", "note": "Its own record lists a doubt. In one of its states a bare dimer is flat, and the methods disagree on what that costs.", "r²SCAN+rVV10": 0.95, "HSE06-D3(BJ)": 1.08, "rev-vdW-DF2": 0.76, "RPBE": 0.82}, {"member": "bridging the two atoms of one dimer (Si and Si)", "note": "Its own record lists a doubt.", "r²SCAN+rVV10": 1.11, "HSE06-D3(BJ)": 1.22, "rev-vdW-DF2": 1.01, "RPBE": 1.05}], "agreement": {"margin": 0.03, "all methods but RPBE": {"on_each_member's_sign": {"agree": 2, "disagree": 0}, "on_each_pair's_order": {"agree": 1, "disagree": 0}}, "all methods": {"on_each_member's_sign": {"agree": 2, "disagree": 0}, "on_each_pair's_order": {"agree": 1, "disagree": 0}}, "HSE06-D3(BJ) against r²SCAN+rVV10": {"on_each_member's_sign": {"agree": 2, "disagree": 0}, "on_each_pair's_order": {"agree": 1, "disagree": 0}, "mean_difference": 0.12, "mean_absolute_difference_as_percent_of_the_mean_size": 11.7, "mean_absolute_difference_in_changes_between_members_as_percent_of_their_mean_size": 12.5}, "rev-vdW-DF2 against r²SCAN+rVV10": {"on_each_member's_sign": {"agree": 2, "disagree": 0}, "on_each_pair's_order": {"agree": 1, "disagree": 0}, "mean_difference": -0.145, "mean_absolute_difference_as_percent_of_the_mean_size": 14.1, "mean_absolute_difference_in_changes_between_members_as_percent_of_their_mean_size": 56.2}, "RPBE against r²SCAN+rVV10": {"on_each_member's_sign": {"agree": 2, "disagree": 0}, "on_each_pair's_order": {"agree": 1, "disagree": 0}, "mean_difference": -0.095, "mean_absolute_difference_as_percent_of_the_mean_size": 9.2, "mean_absolute_difference_in_changes_between_members_as_percent_of_their_mean_size": 43.7}}}, {"quantity": "the largest rise on the whole way from the reactants to the products, any desorption included, in eV", "methods_and_checks": ["Plane-wave PAW DFT on slabs in the DFT code, with no zero-point terms. A learned potential proposed the structures, r²SCAN+rVV10 converged them, and any other method is a single point on those. This sort of step missed our check against measurements. Against a barrier that we estimated from the measured lifetime of SiH₃ on Si(001) and an assumed prefactor, with zero-point terms added and the lowest of our mechanisms, r²SCAN+rVV10 was 0.34 eV too low (36% of its size). On the same structures the error was 0.34 eV (37%) in HSE06-D3(BJ), 0.53 eV (56%) in rev-vdW-DF2, 0.40 eV (43%) in RPBE. RPBE has no dispersion term, so can put a state that dispersion binds, as it does a large adsorbed molecule, far too high. The methods' agreement is therefore also counted without it."], "members": [{"member": "bridging neighbouring atoms of two dimers in one row (Si and Si)", "note": "Its own record lists a doubt. In one of its states a bare dimer is flat, and the methods disagree on what that costs.", "r²SCAN+rVV10": 0.95, "HSE06-D3(BJ)": 1.08, "rev-vdW-DF2": 0.76, "RPBE": 0.82}, {"member": "bridging the two atoms of one dimer (Si and Si)", "note": "Its own record lists a doubt.", "r²SCAN+rVV10": 1.11, "HSE06-D3(BJ)": 1.22, "rev-vdW-DF2": 1.01, "RPBE": 1.05}], "agreement": {"margin": 0.03, "all methods but RPBE": {"on_each_member's_sign": {"agree": 2, "disagree": 0}, "on_each_pair's_order": {"agree": 1, "disagree": 0}}, "all methods": {"on_each_member's_sign": {"agree": 2, "disagree": 0}, "on_each_pair's_order": {"agree": 1, "disagree": 0}}, "HSE06-D3(BJ) against r²SCAN+rVV10": {"on_each_member's_sign": {"agree": 2, "disagree": 0}, "on_each_pair's_order": {"agree": 1, "disagree": 0}, "mean_difference": 0.12, "mean_absolute_difference_as_percent_of_the_mean_size": 11.7, "mean_absolute_difference_in_changes_between_members_as_percent_of_their_mean_size": 12.5}, "rev-vdW-DF2 against r²SCAN+rVV10": {"on_each_member's_sign": {"agree": 2, "disagree": 0}, "on_each_pair's_order": {"agree": 1, "disagree": 0}, "mean_difference": -0.145, "mean_absolute_difference_as_percent_of_the_mean_size": 14.1, "mean_absolute_difference_in_changes_between_members_as_percent_of_their_mean_size": 56.2}, "RPBE against r²SCAN+rVV10": {"on_each_member's_sign": {"agree": 2, "disagree": 0}, "on_each_pair's_order": {"agree": 1, "disagree": 0}, "mean_difference": -0.095, "mean_absolute_difference_as_percent_of_the_mean_size": 9.2, "mean_absolute_difference_in_changes_between_members_as_percent_of_their_mean_size": 43.7}}}, {"quantity": "the reaction energy, in eV", "methods_and_checks": ["Plane-wave PAW DFT on slabs in the DFT code, with no zero-point terms. A learned potential proposed the structures, r²SCAN+rVV10 converged them, and any other method is a single point on those. This sort of step missed our check against measurements. Against a barrier that we estimated from the measured lifetime of SiH₃ on Si(001) and an assumed prefactor, with zero-point terms added and the lowest of our mechanisms, r²SCAN+rVV10 was 0.34 eV too low (36% of its size). On the same structures the error was 0.34 eV (37%) in HSE06-D3(BJ), 0.53 eV (56%) in rev-vdW-DF2, 0.40 eV (43%) in RPBE. RPBE has no dispersion term, so can put a state that dispersion binds, as it does a large adsorbed molecule, far too high. The methods' agreement is therefore also counted without it."], "members": [{"member": "bridging neighbouring atoms of two dimers in one row (Si and Si)", "note": "Its own record lists a doubt. In one of its states a bare dimer is flat, and the methods disagree on what that costs.", "r²SCAN+rVV10": -0.4, "HSE06-D3(BJ)": -0.38, "rev-vdW-DF2": -0.57, "RPBE": -0.49}, {"member": "bridging the two atoms of one dimer (Si and Si)", "note": "Its own record lists a doubt.", "r²SCAN+rVV10": 0.05, "HSE06-D3(BJ)": 0.13, "rev-vdW-DF2": 0.15, "RPBE": 0.19}], "agreement": {"margin": 0.03, "all methods but RPBE": {"on_each_member's_sign": {"agree": 2, "disagree": 0}, "on_each_pair's_order": {"agree": 1, "disagree": 0}}, "all methods": {"on_each_member's_sign": {"agree": 2, "disagree": 0}, "on_each_pair's_order": {"agree": 1, "disagree": 0}}, "HSE06-D3(BJ) against r²SCAN+rVV10": {"on_each_member's_sign": {"agree": 2, "disagree": 0}, "on_each_pair's_order": {"agree": 1, "disagree": 0}, "mean_difference": 0.05, "mean_absolute_difference_as_percent_of_the_mean_size": 22.2, "mean_absolute_difference_in_changes_between_members_as_percent_of_their_mean_size": 13.3}, "rev-vdW-DF2 against r²SCAN+rVV10": {"on_each_member's_sign": {"agree": 2, "disagree": 0}, "on_each_pair's_order": {"agree": 1, "disagree": 0}, "mean_difference": -0.035, "mean_absolute_difference_as_percent_of_the_mean_size": 60.0, "mean_absolute_difference_in_changes_between_members_as_percent_of_their_mean_size": 60.0}, "RPBE against r²SCAN+rVV10": {"on_each_member's_sign": {"agree": 2, "disagree": 0}, "on_each_pair's_order": {"agree": 1, "disagree": 0}, "mean_difference": 0.025, "mean_absolute_difference_as_percent_of_the_mean_size": 51.1, "mean_absolute_difference_in_changes_between_members_as_percent_of_their_mean_size": 51.1}}}]}